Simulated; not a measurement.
{"material": "monolayer PdSe₂ on Cr(110)", "family": "contacts to monolayer semiconductors", "design": {"channel": "PdSe2", "contact": "Cr", "face": null}, "system": "monolayer PdSe₂ on Cr(110)", "channel": "PdSe₂", "contact": "Cr", "contact_structure": "bcc", "contact_face": "(110)", "method": "One unstrained sheet on a slab of the contact, relaxed in r²SCAN+rVV10 by our DFT code, with 0.1 eV of Gaussian smearing, from a structure that the learned potential PET-MAD had chosen and relaxed. The free sheet's HSE06 band edges, with spin–orbit shifts from r²SCAN in VASP, are placed by the electrostatic potential at the sheet's innermost atoms. The values are the cells' weighted mean.", "check_against_measurements": {"summary": "Against published spectra of 18 monolayers on clean conductors (such as those of Bruix et al.), hole barriers were 0.20 eV off (root mean square, and 0.64 at worst), and the change from one channel to another 0.13 eV off, while three monolayer transistors' electron barriers (Xing et al. and Liu et al.) were 0.16 to 0.63 eV under the calculated ones. The change from one contact to another is much less sure: in those spectra it was 0.23 eV off, no better than predicting no change (0.20), and in devices, mostly of thicker flakes that were calculated as one sheet, it was 0.34 eV off against 0.42, a gain that rests on one laboratory's series, with only 5 of 14 large calculated changes measured at half their size or more. One more measured contact gave no result, as its relaxation didn't settle. A later comparison, with one spectrum each of MoSSe, WSSe, PtTe₂, phosphorene, arsenene and PbI₂ (such as that of Sakano et al.), was worse: their hole barriers were 0.38 eV off (0.73 for phosphorene), and a change of channel 0.41 eV, against 0.73 for predicting none. Beyond those, only the dichalcogenides of Mo and W, PtSe₂, InSe and GaSe were compared. The other properties, the metallic compounds and most of the other contacts weren't.", "properties": {"electron barrier": {"bar": "missed, with an error of 0.23 eV in a change of contact in spectra, against 0.20 for predicting no change, though it met the bar in devices and, over all the spectra, for a change of channel", "least_change_taken_as_resolved": "0.45 eV"}, "hole barrier": {"bar": "missed, with an error of 0.23 eV in a change of contact in spectra, against 0.20 for predicting no change, though it met the bar in devices and, over all the spectra, for a change of channel", "least_change_taken_as_resolved": "0.45 eV"}}, "failed": {"a barrier's change between two contacts, against spectra": "an error in a change of 0.23 eV, against a bar of 0.40 and 0.20 for predicting no change, though it beat that against devices"}}, "limits": "This is an ideal, clean and static contact to an undoped sheet, unlike a metal that is evaporated straight onto one. The free sheet's edges are moved rigidly, which leaves out the contact's screening of the gap and the mixing of their states. Barriers read from transistors can be far lower. Only pure Fe, Co and Ni have spin, and no charge density wave is looked for, though a contact's free top layer can relax into one. The sheet can shift one thin slab's work function by up to about 0.3 eV.", "caution": "Some of these results are doubtful; see the notes after them.", "definitions": "The electron barrier is the sheet's conduction edge less the Fermi level, and the hole barrier the Fermi level less its valence edge. The spacing is between the two facing planes of atoms. The work of separation parts the two without letting either relax.", "free_sheet": {"structure": "pentagonal", "lattice_A": [5.642, 5.847], "ionisation_energy_eV": 5.971, "electron_affinity_eV": 3.726}, "values": {"electron_barrier_eV": 1.123, "hole_barrier_eV": 1.122, "work_function_of_slab_underside_eV": 5.12, "vacuum_level_change_on_adding_sheet_eV": 0.163, "rigid_work_of_separation_J_per_m2": 5.043, "spacing_between_outer_planes_A": 1.922}, "cells": [{"contact_thickness": "5 planes", "contact_strains": [-0.0007, -0.0237], "area_A2": 65.97, "weight": 0.5, "values": {"electron_barrier_eV": 1.18, "hole_barrier_eV": 1.065, "work_function_of_slab_underside_eV": 5.121, "vacuum_level_change_on_adding_sheet_eV": -0.03, "rigid_work_of_separation_J_per_m2": 5.081, "spacing_between_outer_planes_A": 1.894}, "largest_force_eV_per_A": 0.016, "structure_from_learned_potential": {"cell_A": [[5.642, 0.0, 0.0], [0.0, 11.693, 0.0], [0.0, 0.0, 26.728]], "symbols": ["Se", "Se", "Pd", "Pd", "Se", "Se", "Se", "Se", "Pd", "Pd", "Se", "Se", "Cr", "Cr", "Cr", "Cr", "Cr", "Cr", "Cr", "Cr", "Cr", "Cr", "Cr", "Cr", "Cr", "Cr", "Cr", "Cr", "Cr", "Cr", "Cr", "Cr", "Cr", "Cr", "Cr", "Cr", "Cr", "Cr", "Cr", "Cr", "Cr", "Cr", "Cr", "Cr", "Cr", "Cr", "Cr", "Cr", "Cr", "Cr", "Cr", "Cr", "Cr", "Cr", "Cr", "Cr", "Cr", "Cr", "Cr", "Cr", "Cr", "Cr", "Cr", "Cr", "Cr", "Cr", "Cr", "Cr", "Cr", "Cr", "Cr", "Cr"], "positions_A": [[1.786, 3.872, 19.58], [3.133, 7.931, 17.75], [2.407, 5.633, 17.229], [8.352, 10.282, 17.199], [5.692, 9.812, 16.812], [5.77, 6.651, 17.013], [2.376, 11.625, 19.284], [3.365, 13.811, 19.728], [3.124, 13.113, 17.293], [6.782, 15.015, 17.234], [4.276, 15.705, 16.982], [5.649, 12.848, 17.065], [0.034, 7.869, 15.022], [1.473, 9.768, 14.935], [-0.002, 3.901, 14.966], [1.361, 5.846, 14.954], [2.872, 7.838, 15.357], [4.211, 9.762, 14.985], [0.033, -0.022, 15.02], [1.408, 1.914, 15.055], [2.755, 3.884, 15.098], [4.269, 5.865, 15.167], [2.854, 0.027, 14.992], [4.258, 1.94, 15.019], [4.231, 7.795, 13.032], [0.0, 9.744, 13.032], [4.231, 3.898, 13.032], [0.0, 5.847, 13.032], [1.41, 7.795, 13.032], [2.821, 9.744, 13.032], [4.231, 11.693, 13.032], [0.0, 1.949, 13.032], [1.41, 3.898, 13.032], [2.821, 5.847, 13.032], [1.41, 0.0, 13.032], [2.821, 1.949, 13.032], [2.821, 7.795, 10.991], [4.231, 9.744, 10.991], [2.821, 3.898, 10.991], [4.231, 5.847, 10.991], [5.642, 7.795, 10.991], [1.41, 9.744, 10.991], [2.821, 11.693, 10.991], [4.231, 1.949, 10.991], [5.642, 3.898, 10.991], [1.41, 5.847, 10.991], [5.642, 11.693, 10.991], [1.41, 1.949, 10.991], [1.41, 7.795, 8.959], [2.821, 9.744, 8.959], [1.41, 3.898, 8.959], [2.821, 5.847, 8.959], [4.231, 7.795, 8.959], [0.0, 9.744, 8.959], [1.41, 11.693, 8.959], [2.821, 1.949, 8.959], [4.231, 3.898, 8.959], [0.0, 5.847, 8.959], [4.231, 11.693, 8.959], [0.0, 1.949, 8.959], [0.0, 7.795, 7.0], [1.41, 9.744, 7.0], [0.0, 3.898, 7.0], [1.41, 5.847, 7.0], [2.821, 7.795, 7.0], [4.231, 9.744, 7.0], [0.0, 11.693, 7.0], [1.41, 1.949, 7.0], [2.821, 3.898, 7.0], [4.231, 5.847, 7.0], [2.821, 11.693, 7.0], [4.231, 1.949, 7.0]]}, "structure_after_dft": {"cell_A": [[5.642, 0.0, 0.0], [0.0, 11.693, 0.0], [0.0, 0.0, 26.728]], "symbols": ["Se", "Se", "Pd", "Pd", "Se", "Se", "Se", "Se", "Pd", "Pd", "Se", "Se", "Cr", "Cr", "Cr", "Cr", "Cr", "Cr", "Cr", "Cr", "Cr", "Cr", "Cr", "Cr", "Cr", "Cr", "Cr", "Cr", "Cr", "Cr", "Cr", "Cr", "Cr", "Cr", "Cr", "Cr", "Cr", "Cr", "Cr", "Cr", "Cr", "Cr", "Cr", "Cr", "Cr", "Cr", "Cr", "Cr", "Cr", "Cr", "Cr", "Cr", "Cr", "Cr", "Cr", "Cr", "Cr", "Cr", "Cr", "Cr", "Cr", "Cr", "Cr", "Cr", "Cr", "Cr", "Cr", "Cr", "Cr", "Cr", "Cr", "Cr"], "positions_A": [[1.755, 3.84, 19.604], [3.181, 7.997, 17.616], [2.48, 5.658, 17.267], [8.406, 10.38, 17.227], [5.693, 9.853, 16.802], [5.768, 6.542, 16.974], [2.171, 11.616, 19.355], [3.239, 13.716, 19.792], [3.071, 13.084, 17.318], [6.865, 15.057, 17.199], [4.222, 15.585, 16.892], [5.685, 12.875, 17.029], [0.05, 7.866, 15.033], [1.513, 9.751, 14.957], [0.034, 3.896, 14.95], [1.41, 5.872, 14.957], [2.859, 7.796, 15.277], [4.211, 9.762, 14.963], [0.024, -0.037, 15.001], [1.441, 1.913, 15.046], [2.748, 3.906, 15.031], [4.281, 5.865, 15.089], [2.842, 0.018, 15.014], [4.236, 1.917, 15.042], [4.231, 7.795, 13.019], [0.0, 9.744, 13.019], [4.231, 3.898, 13.019], [0.0, 5.847, 13.019], [1.41, 7.795, 13.019], [2.821, 9.744, 13.019], [4.231, 11.693, 13.019], [0.0, 1.949, 13.019], [1.41, 3.898, 13.019], [2.821, 5.847, 13.019], [1.41, 0.0, 13.019], [2.821, 1.949, 13.019], [2.821, 7.795, 11.002], [4.231, 9.744, 11.002], [2.821, 3.898, 11.002], [4.231, 5.847, 11.002], [5.642, 7.795, 11.002], [1.41, 9.744, 11.002], [2.821, 11.693, 11.002], [4.231, 1.949, 11.002], [5.642, 3.898, 11.002], [1.41, 5.847, 11.002], [5.642, 11.693, 11.002], [1.41, 1.949, 11.002], [1.41, 7.795, 8.973], [2.821, 9.744, 8.973], [1.41, 3.898, 8.973], [2.821, 5.847, 8.973], [4.231, 7.795, 8.973], [0.0, 9.744, 8.973], [1.41, 11.693, 8.973], [2.821, 1.949, 8.973], [4.231, 3.898, 8.973], [0.0, 5.847, 8.973], [4.231, 11.693, 8.973], [0.0, 1.949, 8.973], [0.0, 7.795, 7.018], [1.41, 9.744, 7.018], [0.0, 3.898, 7.018], [1.41, 5.847, 7.018], [2.821, 7.795, 7.018], [4.231, 9.744, 7.018], [0.0, 11.693, 7.018], [1.41, 1.949, 7.018], [2.821, 3.898, 7.018], [4.231, 5.847, 7.018], [2.821, 11.693, 7.018], [4.231, 1.949, 7.018]]}}, {"contact_thickness": "6 planes", "contact_strains": [-0.0007, -0.0237], "area_A2": 65.97, "weight": 0.5, "values": {"electron_barrier_eV": 1.066, "hole_barrier_eV": 1.179, "work_function_of_slab_underside_eV": 5.118, "vacuum_level_change_on_adding_sheet_eV": 0.357, "rigid_work_of_separation_J_per_m2": 5.005, "spacing_between_outer_planes_A": 1.949}, "largest_force_eV_per_A": 0.037, "structure_from_learned_potential": {"cell_A": [[5.642, 0.0, 0.0], [0.0, 11.693, 0.0], [0.0, 0.0, 28.761]], "symbols": ["Se", "Se", "Pd", "Pd", "Se", "Se", "Se", "Se", "Pd", "Pd", "Se", "Se", "Cr", "Cr", "Cr", "Cr", "Cr", "Cr", "Cr", "Cr", "Cr", "Cr", "Cr", "Cr", "Cr", "Cr", "Cr", "Cr", "Cr", "Cr", "Cr", "Cr", "Cr", "Cr", "Cr", "Cr", "Cr", "Cr", "Cr", "Cr", "Cr", "Cr", "Cr", "Cr", "Cr", "Cr", "Cr", "Cr", "Cr", "Cr", "Cr", "Cr", "Cr", "Cr", "Cr", "Cr", "Cr", "Cr", "Cr", "Cr", "Cr", "Cr", "Cr", "Cr", "Cr", "Cr", "Cr", "Cr", "Cr", "Cr", "Cr", "Cr", "Cr", "Cr", "Cr", "Cr", "Cr", "Cr", "Cr", "Cr", "Cr", "Cr", "Cr", "Cr"], "positions_A": [[1.726, 4.13, 21.548], [3.206, 7.219, 21.45], [2.524, 5.681, 19.664], [8.964, 8.307, 19.316], [5.649, 9.536, 18.982], [5.876, 6.511, 19.028], [2.744, 10.682, 19.108], [3.123, 13.989, 21.761], [3.022, 13.209, 19.378], [6.768, 15.102, 19.2], [4.216, 15.668, 18.939], [5.677, 12.857, 19.085], [0.0, 7.839, 17.092], [1.476, 9.754, 17.12], [-0.011, 3.894, 16.949], [1.428, 5.853, 17.058], [2.792, 7.72, 16.957], [4.229, 9.768, 17.097], [0.037, -0.021, 17.016], [1.431, 1.918, 17.053], [2.765, 3.898, 17.062], [4.248, 5.849, 17.14], [2.872, 0.058, 17.021], [4.275, 1.932, 17.077], [4.231, 7.795, 15.048], [0.0, 9.744, 15.048], [4.231, 3.898, 15.048], [0.0, 5.847, 15.048], [1.41, 7.795, 15.048], [2.821, 9.744, 15.048], [4.231, 11.693, 15.048], [0.0, 1.949, 15.048], [1.41, 3.898, 15.048], [2.821, 5.847, 15.048], [1.41, 0.0, 15.048], [2.821, 1.949, 15.048], [2.821, 7.795, 13.015], [4.231, 9.744, 13.015], [2.821, 3.898, 13.015], [4.231, 5.847, 13.015], [5.642, 7.795, 13.015], [1.41, 9.744, 13.015], [2.821, 11.693, 13.015], [4.231, 1.949, 13.015], [5.642, 3.898, 13.015], [1.41, 5.847, 13.015], [5.642, 11.693, 13.015], [1.41, 1.949, 13.015], [1.41, 7.795, 10.986], [2.821, 9.744, 10.986], [1.41, 3.898, 10.986], [2.821, 5.847, 10.986], [4.231, 7.795, 10.986], [0.0, 9.744, 10.986], [1.41, 11.693, 10.986], [2.821, 1.949, 10.986], [4.231, 3.898, 10.986], [0.0, 5.847, 10.986], [4.231, 11.693, 10.986], [0.0, 1.949, 10.986], [0.0, 7.795, 8.956], [1.41, 9.744, 8.956], [0.0, 3.898, 8.956], [1.41, 5.847, 8.956], [2.821, 7.795, 8.956], [4.231, 9.744, 8.956], [0.0, 11.693, 8.956], [1.41, 1.949, 8.956], [2.821, 3.898, 8.956], [4.231, 5.847, 8.956], [2.821, 11.693, 8.956], [4.231, 1.949, 8.956], [4.231, 7.795, 7.0], [0.0, 9.744, 7.0], [4.231, 3.898, 7.0], [0.0, 5.847, 7.0], [1.41, 7.795, 7.0], [2.821, 9.744, 7.0], [4.231, 11.693, 7.0], [0.0, 1.949, 7.0], [1.41, 3.898, 7.0], [2.821, 5.847, 7.0], [1.41, 11.693, 7.0], [2.821, 1.949, 7.0]]}, "structure_after_dft": {"cell_A": [[5.642, 0.0, 0.0], [0.0, 11.693, 0.0], [0.0, 0.0, 28.761]], "symbols": ["Se", "Se", "Pd", "Pd", "Se", "Se", "Se", "Se", "Pd", "Pd", "Se", "Se", "Cr", "Cr", "Cr", "Cr", "Cr", "Cr", "Cr", "Cr", "Cr", "Cr", "Cr", "Cr", "Cr", "Cr", "Cr", "Cr", "Cr", "Cr", "Cr", "Cr", "Cr", "Cr", "Cr", "Cr", "Cr", "Cr", "Cr", "Cr", "Cr", "Cr", "Cr", "Cr", "Cr", "Cr", "Cr", "Cr", "Cr", "Cr", "Cr", "Cr", "Cr", "Cr", "Cr", "Cr", "Cr", "Cr", "Cr", "Cr", "Cr", "Cr", "Cr", "Cr", "Cr", "Cr", "Cr", "Cr", "Cr", "Cr", "Cr", "Cr", "Cr", "Cr", "Cr", "Cr", "Cr", "Cr", "Cr", "Cr", "Cr", "Cr", "Cr", "Cr"], "positions_A": [[1.777, 4.117, 21.529], [2.796, 7.291, 21.29], [2.573, 5.61, 19.547], [9.423, 8.02, 19.209], [5.745, 9.594, 18.934], [5.798, 6.386, 18.996], [2.839, 10.515, 19.001], [3.093, 13.931, 21.732], [3.008, 13.087, 19.352], [6.816, 15.058, 19.207], [4.191, 15.474, 18.916], [5.776, 12.797, 19.129], [0.008, 7.843, 17.113], [1.49, 9.767, 17.04], [0.008, 3.891, 16.969], [1.456, 5.853, 17.037], [2.783, 7.749, 16.96], [4.219, 9.763, 17.077], [0.012, -0.02, 17.028], [1.428, 1.935, 17.06], [2.736, 3.901, 17.062], [4.223, 5.873, 17.135], [2.842, 0.054, 16.984], [4.268, 1.926, 17.068], [4.231, 7.795, 15.041], [0.0, 9.744, 15.041], [4.231, 3.898, 15.041], [0.0, 5.847, 15.041], [1.41, 7.795, 15.041], [2.821, 9.744, 15.041], [4.231, 11.693, 15.041], [0.0, 1.949, 15.041], [1.41, 3.898, 15.041], [2.821, 5.847, 15.041], [1.41, 0.0, 15.041], [2.821, 1.949, 15.041], [2.821, 7.795, 13.025], [4.231, 9.744, 13.025], [2.821, 3.898, 13.025], [4.231, 5.847, 13.025], [5.642, 7.795, 13.025], [1.41, 9.744, 13.025], [2.821, 11.693, 13.025], [4.231, 1.949, 13.025], [5.642, 3.898, 13.025], [1.41, 5.847, 13.025], [5.642, 11.693, 13.025], [1.41, 1.949, 13.025], [1.41, 7.795, 11.002], [2.821, 9.744, 11.002], [1.41, 3.898, 11.002], [2.821, 5.847, 11.002], [4.231, 7.795, 11.002], [0.0, 9.744, 11.002], [1.41, 11.693, 11.002], [2.821, 1.949, 11.002], [4.231, 3.898, 11.002], [0.0, 5.847, 11.002], [4.231, 11.693, 11.002], [0.0, 1.949, 11.002], [0.0, 7.795, 8.972], [1.41, 9.744, 8.972], [0.0, 3.898, 8.972], [1.41, 5.847, 8.972], [2.821, 7.795, 8.972], [4.231, 9.744, 8.972], [0.0, 11.693, 8.972], [1.41, 1.949, 8.972], [2.821, 3.898, 8.972], [4.231, 5.847, 8.972], [2.821, 11.693, 8.972], [4.231, 1.949, 8.972], [4.231, 7.795, 7.021], [0.0, 9.744, 7.021], [4.231, 3.898, 7.021], [0.0, 5.847, 7.021], [1.41, 7.795, 7.021], [2.821, 9.744, 7.021], [4.231, 11.693, 7.021], [0.0, 1.949, 7.021], [1.41, 3.898, 7.021], [2.821, 5.847, 7.021], [1.41, 11.693, 7.021], [2.821, 1.949, 7.021]]}}], "notes_on_the_results": {"notes": ["a bond in the sheet has changed by over 10%, so the barriers only say where the free sheet's edges would lie"]}, "run_times": ["starting structure from the learned potential PET-MAD, 2 runs (72 to 84 atoms): 103 to 115 s each on 16 vCPUs (AMD EPYC).", "r²SCAN+rVV10 relaxation in our DFT code, 2 runs (72 to 84 atoms): 1,301 to 1,491 s each on 16 vCPUs (AMD EPYC, Intel Xeon).", "r²SCAN+rVV10 single point in our DFT code, 2 runs (72 to 84 atoms): 147 to 187 s each on 60 vCPUs (AMD EPYC, Intel Xeon).", "r²SCAN+rVV10 single points on the whole and its two parts in our DFT code, 2 runs (72 to 84 atoms): 277 to 299 s each on 16 vCPUs (AMD EPYC)."]}